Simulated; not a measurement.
{"property": "formation energy and charge levels of a defect in a 2D semiconductor or insulator", "host": "monolayer PdSe₂ (pentagonal)", "formula": "PdSe2", "defect": "O on a site of Se", "symbol": "O_Se", "series": ["Atoms on a site of Se, in monolayer PdSe₂, with what is put in changing", "Monolayers with O on the site of an anion, with the host changing"], "method": "Plane-wave PAW DFT in our DFT code, on a free-standing monolayer that repeats only in its plane, with no symmetry and no vibrations. r²SCAN+rVV10 made 74 rough relaxations in a cell of 48 sites at one k-point, from different sites, remade bonds, random moves and net spins, and from the lowest neutral shapes among 120 relaxations in the learned potential PET-MAD and in another. r²SCAN+rVV10 relaxed the lowest few at each charge in the main cell of 72 sites at Γ, and HSE06, which has no dispersion here, relaxed the lowest few of those, and each charge's shape at the next. r²SCAN+rVV10 also tried HSE06's lowest. rev-vdW-DF2 relaxed only r²SCAN+rVV10's lowest, or failing that HSE06's. Each of these three functionals has its own lattice, which is held. Forces were brought under 0.025 eV/Å. The charges from −2 to +2 were tried. The screened hybrid is a single point on HSE06's structure. It is r²SCAN with a share of exact exchange that follows the sheet's calculated screening, from 7% at short range to 100% at long range. Spin–orbit coupling is only in the values that name it, which are single points with any moment along the normal. Each listed charge's lowest state in the main cell was tested by our DFT code's search for lower electronic states. A charged cell is corrected to a lone defect by our own form of the dielectric-slab correction (after Komsa and others, Phys. Rev. X 4, 031044), with r²SCAN+rVV10's static polarisabilities and the far atoms' potentials.", "lab_check_and_known_error": "This kind missed its lab check for levels, sites and ionisation energies, and passed it for the type of doping. The levels were measured by tunnelling in Mo and W dichalcogenides on substrates, while these sheets are free, and are themselves uncertain by 0.1 to 0.35 eV. With spin–orbit shifts added, HSE06's one-electron levels missed 21 measured depths by 0.30 eV on average (14% of the gap, against a mark of 10%), mostly by being shallower, and ordered 87% of clearly different pairs rightly. Its charge transition levels missed 12 by 0.29 eV (15%), the screened hybrid's by 0.27 (14%), and both ordered only 55% rightly. HSE06 had the measured type of doping in 24 of 26 cases, and the site, shape or spin in 10 of 14, some of them measured on thicker crystals, and two hosts' ionisation energies missed by 3% on average. Before doubtful measurements were set aside those were 25 of 29, 10 of 15 and, for three hosts, 6%. No formation energy was checked against a measurement. In r²SCAN+rVV10, and mostly in Mo and W dichalcogenides, a cell about twice as large moved formation energies and levels by 0.02 eV on average (under 1% of the mean energy or gap), though a shallow carrier's can move by 0.2. In that functional VASP repeated 49 formation energies to 0.02 eV on average (0.7% of their mean size), and 99 levels to under 0.01 eV (0.3% of the gap). In 59 cases from across this kind, a search with three times the starts found an HSE06 state that was over 0.1 eV lower (4% of a typical gap) at 10 of 195 charges, by up to 0.85 eV, though at none in a Mo or W dichalcogenide.", "definitions": "A defect counts as named while its guests stay near their sites and no other atom leaves its own by most of a bond. Other defects of the same atoms, such as swaps, weren't searched in full. Charge transition levels are thermodynamic, between the lowest shapes and spins found at each charge, and include the weakly screened energy of charging a sheet in vacuum. Of the band gaps, only the screened hybrid's and G₀W₀'s have that energy too, so a level just beyond another method's edge (a negative depth) can be inside a free sheet's gap. The screened hybrid's depths can be a few tenths of an eV too large, as its gap is mostly wider than G₀W₀'s and lacks spin–orbit coupling. A substrate or a dielectric would narrow the gap, and make donors and acceptors shallower. A carrier spreads over the cell if its mean weight on the outer half of the atoms is over 60% of that on all. A charge that is only such a carrier isn't counted, and a method that doesn't hold a charge has no value for its levels. A defect that is positive at mid-gap acts as a donor, and one that is negative as an acceptor, while a neutral one may still be a deep trap. There two charges are given where a level lies within 0.1 eV, and a neutral defect's spread carrier counts as given up. The screening length is 2π times the in-plane polarisability. One-electron levels are Kohn–Sham eigenvalues above that method's valence band, aligned by the far atoms with no charge correction. They're among the ten bands on either side of the last filled one, less those that spread over the cell. Without spin or spin–orbit coupling each holds two electrons. HSE06's solid reservoirs have r²SCAN+rVV10's cells, which are scaled to its own minimum unless they hold layers, chains or molecules. In a limit that is rich in one of the host's elements, the monolayer sets the other's, and no further compound is considered. A method in which the monolayer is unstable against its elements has no such limits. Heights count from the bent sheet, and nearest atoms are in Å from the defect's middle, with z along the normal. Moments are Hirshfeld's. A small v is a vacancy.", "notes": ["HSE06 suits metals poorly, so its formation energies that rest on metallic Pd are less sure, though the levels don't rest on that. In HSE06, r²SCAN+rVV10 and rev-vdW-DF2 that metal has a cohesion of about 3.0, 4.4 and 4.0 eV an atom.", "At the charge +2, r²SCAN+rVV10 didn't hold a further hole at the defect.", "At the charge +1, HSE06 didn't hold a further hole at the defect.", "In HSE06 the level to the charge -2 lies well inside the conduction band, and isn't listed."], "host_values": {"lattice_constants_Å": {"HSE06": [5.681, 5.846], "r²SCAN+rVV10": [5.642, 5.846], "rev-vdW-DF2": [5.678, 5.882]}, "bonds_in_HSE06_Å": {"Se–Se": [2.37], "Pd–Se": [2.43, 2.44]}, "band_gap_eV": {"HSE06": 2.21, "screened hybrid": 2.8, "r²SCAN+rVV10": 1.61, "rev-vdW-DF2": 1.39, "r²SCAN+rVV10 with spin–orbit coupling": 1.6, "G₀W₀ from r²SCAN, on HSE06's structure": 2.54}, "valence_band_from_the_vacuum_eV": {"HSE06": -5.97, "screened hybrid": -6.3, "r²SCAN+rVV10": -5.61, "rev-vdW-DF2": -5.6, "r²SCAN+rVV10 with spin–orbit coupling": -5.61}, "static_screening_length_in_r²SCAN+rVV10_Å": 28.5, "formation_energy_eV_per_formula_unit": {"HSE06": -1.3, "r²SCAN+rVV10": -0.51, "rev-vdW-DF2": -0.38}}, "formation_energy_when_neutral_eV": {"from O₂ gas and solid Se (P3_121)": {"HSE06": 0.43, "r²SCAN+rVV10": 0.02, "rev-vdW-DF2": -0.1}, "on the two limits": "They are lower bounds, since a guest's own compounds with the host's elements may form first, which can raise them by several eV.", "Se-rich, with O from O₂ gas": {"HSE06": 0.43, "r²SCAN+rVV10": 0.02, "rev-vdW-DF2": -0.1}, "Pd-rich, with O from O₂ gas": {"HSE06": -0.22, "r²SCAN+rVV10": -0.23, "rev-vdW-DF2": -0.29}}, "charge_with_the_Fermi_level_at_mid_gap": {"HSE06": "0", "screened hybrid": "0", "r²SCAN+rVV10": "0", "rev-vdW-DF2": "0"}, "charges_stable_within_the_gap": {"HSE06": [0], "screened hybrid": [0, -1]}, "charge_transition_levels": [{"transition": "(0/-1)", "from_the_vacuum_eV": {"HSE06": -3.65, "screened hybrid": -3.73, "r²SCAN+rVV10": -3.79, "rev-vdW-DF2": -3.96, "r²SCAN+rVV10 with spin–orbit coupling": -3.79}, "above_the_valence_band_eV": {"HSE06": 2.33, "screened hybrid": 2.57, "r²SCAN+rVV10": 1.82, "rev-vdW-DF2": 1.64, "r²SCAN+rVV10 with spin–orbit coupling": 1.82}, "below_the_conduction_band_eV": {"HSE06": -0.11, "screened hybrid": 0.23, "r²SCAN+rVV10": -0.21, "rev-vdW-DF2": -0.25, "r²SCAN+rVV10 with spin–orbit coupling": -0.21}}], "agreement_of_the_methods": "HSE06, r²SCAN+rVV10 and rev-vdW-DF2 disagree on the sign of the formation energy from the elements, and span 0.53 eV, or 123% of the largest. HSE06, screened hybrid, r²SCAN+rVV10 and rev-vdW-DF2 agree on its charge at mid-gap. From the vacuum, the 4 functionals' (0/-1) levels span 0.31 eV, or 14% of HSE06's gap.", "states": [{"charge": 0, "method": "HSE06", "net_spin_μB": 0, "structure": "One O lies 0.71 Å inwards from a site of Se, with 1 Se at 1.82 Å and 2 Pd at 2.17 and 2.20 Å. The sheet bends by 0.2 Å across the cell.", "Bader_charges_e": ["O -1.01"], "one_electron_levels_in_the_gap_eV": {"HSE06": ["2.05: empty, 51% on Se, 46% on Pd"], "r²SCAN+rVV10 with spin–orbit coupling": ["1.41 (×2): empty"]}, "nearest_atoms": ["O 0.00 0.00 -0.05", "Se -1.14 1.21 -0.78", "Pd 2.07 0.63 -0.22", "Pd -0.63 -2.11 -0.20", "Se 1.55 2.79 0.74", "Se 1.57 -2.84 0.56", "Se 2.81 -1.57 -0.98", "Se -2.90 -1.56 -0.83", "Pd -3.40 0.63 0.00", "Pd -0.62 3.48 -0.01"]}, {"charge": -1, "method": "HSE06", "net_spin_μB": 1, "structure": "One O lies 0.74 Å inwards and 0.15 Å sideways from a site of Se, with 1 Se at 1.80 Å and 2 Pd at 2.11 and 2.37 Å. The sheet bends by 0.1 Å across the cell.", "largest_moments_μB": ["Pd 0.44", "Se 0.09", "Se 0.06", "Se 0.05"], "Bader_charges_e": ["O -1.01"], "one_electron_levels_in_the_gap_eV": {"HSE06": ["0.00: up, filled, 63% on Se, 32% on Pd, 6% on O", "0.08: up, filled, 70% on Se, 29% on Pd", "0.17: up, filled, 60% on Se, 30% on Pd, 10% on O", "1.65: up, filled, 53% on Se, 43% on Pd", "0.04: down, filled, 59% on Se, 33% on Pd, 8% on O", "0.11: down, filled, 71% on Se, 29% on Pd", "0.22: down, filled, 57% on Se, 33% on Pd, 9% on O"], "r²SCAN+rVV10 with spin–orbit coupling": ["0.05: filled", "0.14: filled", "0.17: filled", "1.41: filled"]}, "charge_correction_eV": 0.67, "nearest_atoms": ["O 0.00 0.00 -0.10", "Se -1.16 1.16 -0.84", "Pd 2.03 0.56 -0.23", "Pd -0.67 -2.27 -0.21", "Se 1.50 2.70 0.71", "Se 1.54 -2.97 0.64", "Se 2.77 -1.70 -0.91", "Se -2.92 -1.63 -0.95", "Pd -3.42 0.54 -0.06", "Pd -0.67 3.41 -0.05"]}], "run_times": ["r²SCAN+rVV10 single point in our DFT code (48 atoms): 26 s on 4 vCPUs (AMD EPYC).", "r²SCAN+rVV10 rough relaxations of the search, up to eight in turn, in our DFT code, 17 runs (48 atoms): 87 to 2,031 s each on 4 vCPUs (AMD EPYC, Intel Xeon).", "relaxations with a learned potential, and not DFT (48 atoms): 3 s on one shared H100.", "relaxations with the learned potential PET-MAD, and not DFT (48 atoms): 78 s on 16 vCPUs (AMD EPYC).", "r²SCAN+rVV10 single point in our DFT code, 5 runs (72 atoms): 35 to 114 s each on 16 vCPUs (AMD EPYC, Intel Xeon).", "r²SCAN+rVV10 relaxation in our DFT code, 9 runs (72 atoms): 101 to 437 s each on 16 vCPUs (AMD EPYC, Intel Xeon).", "HSE06 single point in our DFT code (72 atoms): 16 s on one H100.", "HSE06 relaxation in our DFT code, 4 runs (72 atoms): 12 to 30 s each on one H200.", "HSE06 relaxation in our DFT code (72 atoms): 774 s on 16 vCPUs (Intel Xeon).", "HSE06 relaxation in our DFT code (72 atoms): 20 s on one H100.", "HSE06 search for a lower electronic state in our DFT code, 2 runs (72 atoms): 38 to 44 s each on one H200.", "r²SCAN+rVV10 search for a lower electronic state in our DFT code, 3 runs (72 atoms): 251 to 901 s each on 16 vCPUs (AMD EPYC, AMD EPYC 9755).", "screened hybrid single point in our DFT code (72 atoms): 30 s on one H200.", "screened hybrid single point with a search for a lower electronic state in our DFT code, 2 runs (72 atoms): 51 to 104 s each on one H200.", "rev-vdW-DF2 single point in our DFT code (72 atoms): 33 s on 16 vCPUs (AMD EPYC).", "rev-vdW-DF2 relaxation with a search for a lower electronic state in our DFT code, 3 runs (72 atoms): 95 to 187 s each on 16 vCPUs (AMD EPYC, Intel Xeon).", "r²SCAN+rVV10 spin–orbit single point in our DFT code (72 atoms): 17 s on one H100.", "r²SCAN+rVV10 spin–orbit single point with a search for a lower electronic state in our DFT code, 2 runs (72 atoms): 17 to 30 s each on one H200.", "HSE06 search for a lower electronic state in our DFT code (72 atoms): 5,250 s on 32 vCPUs (Intel Xeon).", "screened hybrid single point with a search for a lower electronic state in our DFT code (72 atoms): 137 s on one H100.", "r²SCAN+rVV10 spin–orbit single point with a search for a lower electronic state in our DFT code (72 atoms): 23 s on one H100."]}